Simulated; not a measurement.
{"reaction": "SiHMe(OEt)2 → Si(OEt)2 + CH4", "what": "Reductive elimination of H–Me from diethoxy(methyl)silane (DEMS), in the gas", "ligands": {"Me": "methyl", "OEt": "ethoxo"}, "about": "Each species is calculated as one uncharged molecule in vacuum, in its lowest form found, whatever its form in a real solid, liquid or vapour. Molecules are chosen to fill series, and some have never been made.", "series": ["Reductive elimination of H–Me from SiHMeZ2, in the gas"], "method": {"program": "The DFT code, in Gaussian basis sets, with all electrons and scalar relativity (X2C).", "structures": "Shapes, conformers and spins were searched with the learned potential OrbMol-v2. The lowest few of each spin were then relaxed in PBE0-D3(BJ), which also gave the harmonic vibrations. That used x2c-TZVPPall on C and H, and the energies' basis on other atoms.", "energies": "Single points on those structures, each with a search for lower electronic states, in x2c-TZVPPall (quadruple zeta from K on) with added diffuse functions, and with no counterpoise correction. Open shells are unrestricted, and so is a singlet where that lowers it. Each species has the spin that is lowest in ωB97M-V, which is the main method. ωB97M(2) is a double hybrid.", "CCSD(T)": "On restricted Hartree–Fock orbitals, in x2c-TZVPPall, plus MP2's change on going to x2c-QZVPPall with added diffuse functions. Hf to Hg instead have cc-pwCVTZ-PP and cc-pwCVQZ-PP, with core potentials. The valence is correlated, with any shells just under it, and the rest is frozen. It isn't extrapolated to a complete basis.", "thermal_terms": "An ideal gas at 1 bar, of rigid rotors with PBE0-D3(BJ)'s unscaled harmonic vibrations. The entropy of modes under about 100 cm⁻¹ is damped by Grimme's formula. Only one conformer counts, so entropies and free energies of floppy molecules are rough. All the methods share these terms, and the spin–orbit shift.", "charges_and_bond_orders": "Intrinsic charges and spin populations come from the DFT code's own form of intrinsic atomic orbitals, and bond orders are Wiberg–Mayer indices in similar orbitals.", "spin_orbit_coupling": "Only degenerate radicals' first-order lowering is counted, from their PBE0 orbitals, or for a free atom from the DFT code's built-in PBE atom."}, "check_against_measurements": "On 16 measured enthalpies of reductive elimination (of H2, CH4, SiH4 or a halogen, mostly from groups 13 and 14), ωB97M-V is off by a mean of 11 kJ/mol (3.7%), and passes the marks that were set beforehand. Its changes between like molecules are 14% off, and 16 of the 16 clear ones have the right sign. The other methods' mean errors are PBE0-D3(BJ) 2.6% on 17, r²SCAN-D4 5.1% on 17, ωB97M(2) 2.3%, CCSD(T) 2.1% on 17. Cases that the two ωB97M functionals were probably fitted to don't count for those.", "check_of_the_search": "Of 139 random reactions that were searched again, with 2.5 times the effort and other random starts, 0 of 263 species and 2 of 32 saddles came out over 4 kJ/mol lower. The largest fall in a barrier was 41 kJ/mol (13%). The reaction enthalpies moved by a mean of 0.1 kJ/mol (0.04%). That leaves out 1 whose repeat hadn't ended.", "products_less_reactants": {"enthalpy_at_298_K_kJ_per_mol": {"ωB97M-V": 123.4, "PBE0-D3(BJ)": 135.3, "r²SCAN-D4": 139.0, "ωB97M(2)": 124.5, "CCSD(T)": 129.0}, "agreement": "The 5 values agree on its sign. They span 16 kJ/mol, or 13% of ωB97M-V's.", "its_parts_kJ_per_mol": {"ωB97M-V electronic energy": 122.9, "spin–orbit shift": 0.0, "PBE0-D3(BJ) zero-point energy": -3.3, "heating to 298 K": 3.8}, "PBE0-D3(BJ)_entropy_at_298_K_J_per_mol_K": 141, "ωB97M-V_Gibbs_energy_at_1_bar_kJ_per_mol": {"298 K": 81, "500 K": 52, "700 K": 24}, "D3(BJ)_dispersion's_part_of_PBE0's_value_kJ_per_mol": 9.0}, "barrier": {"path": "One step, in the reactant's spin, in which a hydrogen moves from the centre to the ligand, which leaves. No other mechanism was searched, and one may be faster.", "search": "It's the lowest found in 48 tries with the learned potential OrbMol-v2, refined in PBE0-D3(BJ). Only the potential's own saddle, which lies close by, was followed downhill to both sides.", "check_against_measurements": "A check on 9 measured activation energies (of β-hydride elimination from alkyls of B, Al and Ga, and of the decay of SiH4, Si2H6 and GeH4) missed its marks, as only 5 gave a saddle in PBE0. With ωB97M-V added for such saddles, 9 of the same cases give one, and ωB97M-V is off by a mean of 10 kJ/mol (6.3%), and most on Si2H6, whose saddle lies under its products. Its changes between like molecules are 83% off, and too few are clear for a verdict.", "from_the_separate_reactants_to_the_saddle_without_tunnelling": {"enthalpy_at_298_K_kJ_per_mol": {"ωB97M-V": 358.7, "PBE0-D3(BJ)": 343.1, "r²SCAN-D4": 334.8, "ωB97M(2)": 364.0, "CCSD(T)": 355.1}, "agreement": "The 5 values agree on its sign. They span 29 kJ/mol, or 8% of ωB97M-V's.", "its_parts_kJ_per_mol": {"ωB97M-V electronic energy": 366.8, "spin–orbit shift": 0.0, "PBE0-D3(BJ) zero-point energy": -8.6, "heating to 298 K": 0.5}, "PBE0-D3(BJ)_entropy_at_298_K_J_per_mol_K": 1, "ωB97M-V_Gibbs_energy_at_1_bar_kJ_per_mol": {"298 K": 358, "500 K": 358, "700 K": 358}, "D3(BJ)_dispersion's_part_of_PBE0's_value_kJ_per_mol": -0.3}, "saddle_in_PBE0-D3(BJ)": {"imaginary_wavenumber_cm⁻¹": 1379, "breaking": [{"bond": "Si–H", "length_Å": 1.495, "order": 0.7}, {"bond": "Si–C", "length_Å": 2.176, "order": 0.72}], "forming": [{"bond": "C–H", "length_Å": 1.583, "order": 0.22}], "moving_hydrogen's_intrinsic_charge_e": 0.09, "centre's_intrinsic_charge_e": 0.98, "atoms_Å": "Si 0.000 0.000 0.000; H -0.537 1.155 0.783; C -1.698 0.235 1.339; H -2.565 0.653 0.831; H -1.772 -0.851 1.449; H -1.558 0.676 2.325; C -1.637 -2.217 -2.771; C -1.685 -1.619 -1.388; O -0.820 -0.494 -1.332; H -0.630 -2.570 -3.002; H -2.324 -3.063 -2.844; H -1.920 -1.475 -3.519; H -1.389 -2.362 -0.641; H -2.703 -1.293 -1.147; C 2.076 -2.666 -0.432; C 1.913 -1.735 0.748; O 0.576 -1.278 0.876; H 3.098 -3.046 -0.479; H 1.862 -2.149 -1.370; H 1.395 -3.515 -0.346; H 2.595 -0.881 0.658; H 2.156 -2.252 1.679"}}, "rates": {"method": "Transition-state theory for this one path, with no tunnelling or recrossing. It's capped where the step or its reverse would outrun the collisions of hard spheres 5 Å across. It's the forward rate alone, in the high-pressure limit, so a small molecule at a reactor's pressure can be far slower, and a surface far faster. The rates aren't checked against measurements, and an error of 10 kJ/mol changes one 8-fold at 300 °C. The methods share their entropies, whose error can be tenfold too, and isn't in the spread.", "200 °C": {"log10_of_the_rate_per_s": {"ωB97M-V": -26.6, "PBE0-D3(BJ)": -24.8, "r²SCAN-D4": -23.9, "ωB97M(2)": -27.1, "CCSD(T)": -26.2}, "spread_across_methods_in_powers_of_ten": 3.2, "in_ωB97M-V": {"set_by": "the saddle", "ΔH_kJ_per_mol": 359, "log10_of_the_prefactor_of_exp(−ΔH/RT)_per_s": 13.0}}, "300 °C": {"log10_of_the_rate_per_s": {"ωB97M-V": -19.6, "PBE0-D3(BJ)": -18.2, "r²SCAN-D4": -17.4, "ωB97M(2)": -20.1, "CCSD(T)": -19.2}, "spread_across_methods_in_powers_of_ten": 2.7, "in_ωB97M-V": {"set_by": "the saddle", "ΔH_kJ_per_mol": 358, "log10_of_the_prefactor_of_exp(−ΔH/RT)_per_s": 13.1}}, "400 °C": {"log10_of_the_rate_per_s": {"ωB97M-V": -14.7, "PBE0-D3(BJ)": -13.4, "r²SCAN-D4": -12.8, "ωB97M(2)": -15.1, "CCSD(T)": -14.4}, "spread_across_methods_in_powers_of_ten": 2.3, "in_ωB97M-V": {"set_by": "the saddle", "ΔH_kJ_per_mol": 358, "log10_of_the_prefactor_of_exp(−ΔH/RT)_per_s": 13.1}}}, "species": [{"species": "SiHMe(OEt)2", "name": "diethoxy(methyl)silane (DEMS)", "formula": "C5H14O2Si", "spin": "singlet", "starts_relaxed": {"by the learned potential": 32, "by DFT, until clearly higher": 3}, "in_PBE0-D3(BJ)": {"bonds_to_the_centre": [{"ligand": "H", "count": 1, "distances_Å": {"Si–H": 1.483}, "bond_order": 0.88, "relaxed_force_constant_N_per_m": 283, "ligand's_intrinsic_charge_e": -0.18}, {"ligand": "Me", "count": 1, "distances_Å": {"Si–C": 1.854}, "bond_order": 0.87, "relaxed_force_constant_N_per_m": 303, "ligand's_intrinsic_charge_e": -0.3}, {"ligand": "OEt", "count": 2, "distances_Å": {"Si–O": 1.643}, "bond_order": 0.77, "relaxed_force_constant_N_per_m": 458, "ligand's_intrinsic_charge_e": -0.46}], "angles_degrees": {"C–Si–H": [113], "C–Si–O": [106, 113], "H–Si–O": [103, 110], "O–Si–O": [112]}, "centre's_charge_e": {"intrinsic": 1.4, "Bader": 3.04}, "dipole_moment_D": 1.0, "highest_filled_level_eV": -7.96, "orbital_gap_eV": 7.8, "zero_point_energy_kJ_per_mol": 493.8, "entropy_at_298_K_J_per_mol_K": 449, "strongest_harmonic_infrared_bands_[cm⁻¹,km/mol]": [[887, 146], [898, 170], [1147, 297], [1159, 141], [2222, 143]], "atoms_Å": "Si 0.000 0.000 0.000; H 0.789 1.248 0.144; C -1.074 -0.366 1.466; H -1.750 0.471 1.650; H -1.687 -1.254 1.299; H -0.472 -0.524 2.362; C -1.792 0.534 -3.500; C -0.605 0.524 -2.570; O -1.027 0.142 -1.274; H -2.551 1.233 -3.147; H -1.486 0.833 -4.505; H -2.243 -0.458 -3.557; H -0.143 1.518 -2.530; H 0.157 -0.174 -2.935; C 0.502 -3.017 -1.652; C 0.914 -2.543 -0.276; O 1.145 -1.149 -0.242; H 0.388 -4.103 -1.660; H 1.259 -2.746 -2.390; H -0.448 -2.570 -1.950; H 1.846 -3.027 0.027; H 0.153 -2.823 0.463"}}, {"species": "Si(OEt)2", "name": "diethoxosilicon", "formula": "C4H10O2Si", "spin": "singlet", "spins_tried": ["singlet", "triplet"], "starts_relaxed": {"by the learned potential": 42, "by DFT, until clearly higher": 6}, "in_PBE0-D3(BJ)": {"bonds_to_the_centre": [{"ligand": "OEt", "count": 1, "distances_Å": {"Si–O": 1.635}, "bond_order": 0.97, "relaxed_force_constant_N_per_m": 458, "ligand's_intrinsic_charge_e": -0.41}, {"ligand": "OEt", "count": 1, "distances_Å": {"Si–O": 1.658}, "bond_order": 0.89, "relaxed_force_constant_N_per_m": 412, "ligand's_intrinsic_charge_e": -0.44}], "angles_degrees": {"O–Si–O": [101]}, "centre's_charge_e": {"intrinsic": 0.84, "Bader": 1.64}, "dipole_moment_D": 1.97, "highest_filled_level_eV": -6.84, "orbital_gap_eV": 5.8, "zero_point_energy_kJ_per_mol": 373.1, "entropy_at_298_K_J_per_mol_K": 404, "strongest_harmonic_infrared_bands_[cm⁻¹,km/mol]": [[750, 104], [955, 108], [1109, 197], [1131, 256], [1144, 96]], "atoms_Å": "Si 0.000 0.000 0.000; C 2.992 0.678 -1.838; C 2.235 1.454 -0.787; O 1.528 0.578 0.080; H 3.673 -0.037 -1.373; H 2.302 0.132 -2.484; H 3.578 1.357 -2.461; H 2.923 2.028 -0.163; H 1.537 2.150 -1.258; C -1.786 -0.153 -3.251; C -1.846 0.529 -1.906; O -0.541 0.725 -1.390; H -2.789 -0.259 -3.670; H -1.345 -1.147 -3.161; H -1.179 0.428 -3.948; H -2.319 1.511 -1.995; H -2.450 -0.062 -1.205"}}, {"species": "CH4", "name": "methane", "formula": "CH4", "smiles": "C", "spin": "singlet"}], "run_times": ["search over shapes, conformers and spins, with the learned potential OrbMol-v2, 3 runs (5 to 22 atoms): 17 to 79 s each on 4 vCPUs (AMD EPYC).", "PBE0-D3(BJ) relaxations and vibrations, in the DFT code, 2 runs (17 to 22 atoms): 112 to 119 s each on 8 vCPUs (AMD EPYC).", "single points in four functionals, with PBE0's charges and bond orders, in the DFT code, 3 runs (17 to 22 atoms): 54 to 125 s each on 8 vCPUs (AMD EPYC).", "PBE0-D3(BJ) relaxations and vibrations, in the DFT code (5 atoms): 7 s on 4 vCPUs (AMD EPYC).", "single points in four functionals, with PBE0's charges and bond orders, in the DFT code (5 atoms): 14 s on 4 vCPUs (AMD EPYC).", "CCSD(T) in a triple-zeta basis, and MP2 in a quadruple-zeta one, in the DFT code, 2 runs (22 atoms): 186 to 274 s each on 32 vCPUs (AMD EPYC).", "CCSD(T) in a triple-zeta basis, and MP2 in a quadruple-zeta one, in the DFT code (17 atoms): 130 s on 16 vCPUs (AMD EPYC).", "CCSD(T) in a triple-zeta basis, and MP2 in a quadruple-zeta one, in the DFT code (5 atoms): 5 s on 4 vCPUs (AMD EPYC).", "search for the saddle point, with the learned potential OrbMol-v2 (22 atoms): 691 s on 4 vCPUs (AMD EPYC).", "PBE0-D3(BJ) saddle search and vibrations, in the DFT code (22 atoms): 94 s on 8 vCPUs (AMD EPYC)."]}